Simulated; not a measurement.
{"formula": "LiDySe2", "space_group": "R-3m", "property": "band gap", "method": {"name": "HSE06, without phonons or spin–orbit coupling", "program": "our DFT code", "known_error": "In our tests on six semiconductors with 4f electrons in the core, HSE06's gap was narrower than the measured one, mostly an edge of absorption, by 0.35 eV on average and by up to 0.6."}, "notes": ["HSE06's band edges were sought on its k-mesh, at points where the ground state's bands lie at or near their edges, and where its own levels pointed to a narrower gap. So a place that symmetry doesn't fix is usually taken from those bands, and is only rough.", "Real 4f levels can lie within the gap, and absorb light below it.", "Coordinates of k are in the reciprocal axes of the conventional cell.", "The remaining notes are on the crystal's structure and ground state.", "Dy is calculated as trivalent, with its 4f electrons held in the core, so their moment and levels are left out. Its PAW file is pslibrary's, regenerated with an added f projector that was set by agreement with VASP."], "caution": "The crystal's structure or ground state is in some doubt; see the notes after the results.", "structure": {"cell": {"a": 4.054, "c": 19.463}, "sites": [["Li", "3a", 0, 0, 0], ["Dy", "3b", 0, 0, 0.5], ["Se", "6c", 0, 0, 0.2504]], "relaxed_in": "r²SCAN", "starting_structure": "a calculated one from the Materials Project"}, "values": {"band_gap_eV": 2.35, "gap_type": "indirect", "valence_top_at": "near k = (0.06, 0.02, 0)", "conduction_bottom_at": "zone-boundary point k = (0, 0.5, 1)", "least_direct_gap_eV": 3.59, "least_direct_gap_at": "zone-boundary point k = (0, 0.5, 1)"}, "ground_state": {"method": "r²SCAN", "program": "our DFT code", "energy_above_hull_meV_per_atom": 0, "band_gap_eV": 1.95, "magnetic_order_without_4f_moments": "none"}, "notes_on_the_results": {"notes": ["The remaining notes are on the crystal's structure and ground state.", "Learned potentials relaxed some other structures of this formula and put them higher, and DFT didn't calculate them, so one may still be lower."]}, "run_times": {"this_property": ["Our DFT code, HSE06 single point with band energies (4 atoms, 108 k-points, bands at 4 k-points): 24 s on 16 vCPUs (Intel Xeon)."]}}